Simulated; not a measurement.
{"material": "amorphous SiO₂/largely crystalline HfO₂ with an oxide layer of 75% Lu and 25% La", "family": "dipole layers between amorphous silica and largely crystalline hafnia", "design": {"dopant": "La", "codopant": "Lu", "share": 75}, "added_cations_1e14_per_cm2": {"La": 1.81, "Lu": 5.44}, "method": "Learned potentials made this structure. NEP89 quenched the two films, and PET-MAD relaxed them, and then, with every mass set to 25 u, melted the middle of the stack at 5000 K, held it at 3200 K for 4.5 ps, cooled it to 1400 K in 9 ps and then to 100 K, and relaxed it. r²SCAN at 500 eV (PAW, Γ point, dipole correction) then relaxed it for up to 12 steps, towards 0.12 eV/Å. Atoms tagged 0 stayed where the potentials put them, and those tagged 2 moved as one body. The undoped stacks' and crystalline oxides' values were calculated beforehand in the DFT code, with the same PAW files. A threshold shift is the vacuum step of a blank, which is the same stack with a layer of HfO₂, less this stack's.", "check_against_measurements": "This method missed its check: for six elements, differences between mean shifts were 0.32 V off, where 0.25 was allowed and predicting no change gives 0.44. That supports a large change's direction, and not its size. The other quantities are unchecked. No measured shift was compared for Lu.", "limits": "There is no silicon channel, gate metal or fixed charge, and the layer was put at the interface by hand. The potentials have no explicit long-range electrostatics. PET-MAD's energies favour large dipoles more than r²SCAN's do, so it probably exaggerates differences between layers. The slab's free faces can set its gap. The melt's height is fixed by an assumed volume for each oxide, which the added thickness mostly repeats.", "note": "This is one small glass. Its step scatters from glass to glass by 0.6 to 1.2 V, depending on the layer, so only the mean of many is a prediction. A state's shares are as the DFT code divides it among the atoms, and another division would give other shares.", "zero_of_the_shifts": "The blank only adds HfO₂ to HfO₂, which should shift nothing, yet its vacuum step lies 0.26 ± 0.05 V from that of the stack with no layer, for an unknown cause. So the zero of these shifts is unsure by about that much, and those from the blank were mostly more negative than the measured ones.", "threshold_shift_of_all_cells_V": {"mean": -0.294, "standard_error": 0.073, "cells": 128, "mean_from_the_stack_with_no_layer": -0.029}, "r2SCAN": {"vacuum_step_hafnia_less_silica_eV": -1.313, "slab_gap_eV": 4.03, "highest_filled_state_shares": {"Si": 0.0, "O": 0.89, "Hf": 0.01, "La": 0.01, "Lu": 0.09}, "lowest_empty_state_shares": {"Si": 0.0, "O": 0.39, "Hf": 0.6, "La": 0.0, "Lu": 0.0}, "threshold_shift_V": 0.462, "largest_force_left_eV_per_angstrom": 0.078, "dopants": {"La": {"effective_coordination_number": 5.3, "oxygen_bond_angstrom": 2.428, "share_of_its_oxygens_on_Si": 0.42, "share_of_its_oxygens_on_Hf": 0.42}, "Lu": {"effective_coordination_number": 5.06, "oxygen_bond_angstrom": 2.198, "share_of_its_oxygens_on_Si": 0.52, "share_of_its_oxygens_on_Hf": 0.52}}, "Si_O_Si_bridges": 41, "oxygens_on_one_Si": 14, "O_O_bonds": 0}, "structure_from_the_learned_potentials": {"cell_angstrom": [10.5, 10.5, 29.0], "elements": "Si O Si O O O O O O Si O O O O Si Si O Si O Si O O O O Si O Si Si O O Si O O Si Si Si O O O Si O Si O O O Si Si Si Si O O O O O O O O O O O Si Si O O Si O O Si O O O O O O O Hf Hf O O Hf O O O Hf O O Hf O Hf O O Hf O Hf O O Hf Hf O O Hf O O Hf O O O O Hf Hf Hf O O O O O Hf O Hf O O O O O O O O Hf Hf O O O Hf Hf Hf O O O O O O Hf Hf O O O O La Lu La O Lu O O Lu O O O Lu O O O Lu Lu", "tags": "00010100001101010001111001111001111101100101001000011001000111011110001111212111112121212121211111221211212122221112212222211211122122121222122211111111111111111111", "positions_angstrom": [[9.522, 5.212, 6.419], [1.116, 10.161, 7.629], [8.882, 2.516, 6.412], [4.501, 0.888, 13.549], [2.77, 6.05, 5.586], [8.145, 7.948, 15.726], [8.828, 3.955, 5.635], [6.67, 3.954, 8.985], [2.35, 8.626, 5.704], [1.227, 9.735, 6.039], [0.916, 7.455, 12.624], [6.806, 2.553, 15.286], [7.623, 1.512, 6.145], [6.497, 8.856, 13.059], [9.323, 7.994, 6.358], [3.368, 4.449, 9.202], [2.025, 3.406, 5.324], [4.542, 7.228, 8.869], [2.175, 1.933, 7.374], [3.416, 2.071, 13.684], [8.847, 1.362, 10.421], [0.515, 1.825, 9.156], [2.432, 9.408, 11.856], [5.944, 7.46, 8.05], [6.15, 8.318, 6.67], [3.033, 2.675, 12.202], [7.431, 9.203, 16.488], [10.426, 8.076, 9.406], [2.64, 0.16, 9.591], [8.635, 5.38, 7.786], [1.447, 2.0, 5.917], [7.472, 9.736, 10.764], [6.14, 2.163, 10.892], [9.912, 7.086, 12.185], [10.013, 2.47, 10.23], [1.782, 3.61, 11.785], [1.71, 0.561, 5.196], [4.22, 3.109, 9.382], [9.198, 3.091, 13.297], [3.375, 7.465, 6.154], [9.518, 6.581, 5.576], [7.791, 9.526, 12.358], [7.717, 8.217, 6.251], [4.314, 5.76, 9.504], [3.365, 7.484, 7.78], [2.111, 4.739, 6.3], [1.739, 8.728, 13.197], [8.258, 4.146, 8.761], [6.875, 0.624, 7.311], [3.033, 4.495, 7.595], [9.944, 7.774, 7.864], [4.134, 8.384, 9.993], [9.354, 5.959, 13.219], [5.924, 9.937, 6.763], [8.842, 2.826, 8.01], [9.868, 9.541, 9.823], [4.935, 7.755, 5.699], [0.576, 4.932, 6.798], [10.242, 9.147, 5.67], [1.524, 8.186, 9.659], [8.521, 10.42, 9.734], [5.758, 2.65, 9.45], [5.98, 1.523, 8.303], [9.876, 6.993, 10.533], [2.698, 9.152, 10.26], [9.243, 3.928, 10.089], [8.827, 8.263, 12.559], [1.67, 0.915, 8.527], [10.326, 1.927, 6.04], [8.086, 10.448, 8.156], [2.162, 4.351, 10.34], [2.978, 8.307, 14.154], [8.63, 10.294, 16.458], [6.887, 8.759, 17.98], [1.492, 4.775, 23.799], [3.013, 7.964, 19.757], [8.498, 6.22, 22.269], [1.194, 4.256, 15.98], [4.337, 5.34, 16.584], [10.27, 7.586, 19.704], [3.764, 9.069, 16.69], [1.624, 1.241, 20.143], [6.741, 2.384, 21.793], [1.334, 5.386, 17.604], [1.486, 2.332, 23.736], [6.544, 1.069, 17.97], [3.241, 3.627, 23.375], [2.724, 3.987, 18.531], [6.742, 3.634, 23.38], [8.577, 1.19, 20.078], [4.996, 10.026, 23.796], [3.342, 2.251, 19.564], [10.239, 7.627, 21.778], [4.56, 5.178, 18.546], [10.331, 4.322, 18.366], [1.374, 9.051, 19.488], [10.406, 0.376, 19.416], [3.552, 7.231, 15.99], [6.746, 10.354, 21.982], [8.498, 10.032, 23.794], [6.785, 2.164, 19.592], [3.246, 5.098, 21.984], [8.387, 0.352, 13.056], [6.585, 7.522, 19.53], [10.242, 10.353, 21.972], [6.544, 5.957, 18.249], [3.24, 2.377, 21.788], [1.492, 6.472, 20.137], [4.996, 0.969, 22.274], [10.245, 8.881, 23.362], [1.493, 0.966, 22.261], [10.234, 2.381, 21.782], [5.136, 3.499, 19.439], [3.11, 6.736, 18.161], [2.006, 1.564, 14.394], [8.494, 2.339, 23.745], [4.996, 6.216, 22.272], [7.772, 3.381, 18.283], [3.247, 8.879, 23.366], [6.756, 7.632, 21.787], [3.249, 7.626, 21.783], [3.247, 10.35, 21.975], [4.99, 4.778, 23.804], [4.98, 1.07, 20.116], [8.434, 6.582, 20.008], [1.495, 7.584, 23.731], [4.887, 6.459, 20.15], [10.158, 4.376, 14.422], [4.958, 10.284, 17.843], [8.505, 7.588, 23.744], [6.744, 5.105, 21.99], [6.077, 9.942, 15.952], [8.493, 0.973, 22.267], [1.494, 6.212, 22.265], [8.628, 5.17, 17.888], [4.988, 2.334, 23.749], [9.371, 9.206, 19.104], [5.0, 7.585, 23.742], [8.495, 4.782, 23.8], [10.244, 5.099, 21.98], [4.771, 8.917, 19.374], [6.75, 8.882, 23.372], [10.241, 3.628, 23.372], [1.496, 10.026, 23.786], [8.757, 4.919, 15.939], [0.666, 9.643, 14.031], [10.117, 2.228, 15.449], [6.99, 2.588, 12.898], [10.372, 1.244, 13.563], [0.042, 8.812, 16.336], [3.485, 1.236, 17.817], [5.603, 4.271, 15.254], [1.202, 4.453, 13.018], [5.303, 7.252, 14.943], [4.864, 9.453, 14.262], [1.539, 6.938, 16.098], [6.576, 4.946, 13.576], [0.524, 2.499, 11.527], [8.211, 1.926, 16.599], [0.416, 0.72, 17.583], [10.162, 6.798, 17.846], [3.986, 3.26, 14.59], [1.587, 2.176, 16.411], [7.258, 6.903, 14.007]]}, "structure_after_r2SCAN": {"cell_angstrom": [10.5, 10.5, 29.0], "elements": "Si O Si O O O O O O Si O O O O Si Si O Si O Si O O O O Si O Si Si O O Si O O Si Si Si O O O Si O Si O O O Si Si Si Si O O O O O O O O O O O Si Si O O Si O O Si O O O O O O O Hf Hf O O Hf O O O Hf O O Hf O Hf O O Hf O Hf O O Hf Hf O O Hf O O Hf O O O O Hf Hf Hf O O O O O Hf O Hf O O O O O O O O Hf Hf O O O Hf Hf Hf O O O O O O Hf Hf O O O O La Lu La O Lu O O Lu O O O Lu O O O Lu Lu", "tags": "00010100001101010001111001111001111101100101001000011001000111011110001111212111112121212121211111221211212122221112212222211211122122121222122211111111111111111111", "positions_angstrom": [[9.522, 5.212, 6.419], [1.116, 10.161, 7.629], [8.882, 2.516, 6.412], [4.57, 1.06, 13.394], [2.77, 6.05, 5.586], [8.156, 8.206, 15.568], [8.828, 3.955, 5.635], [6.67, 3.954, 8.985], [2.35, 8.626, 5.704], [1.227, 9.735, 6.039], [0.915, 7.5, 12.553], [6.776, 2.798, 15.157], [7.623, 1.512, 6.145], [6.491, 8.898, 12.951], [9.323, 7.994, 6.358], [3.381, 4.468, 9.185], [2.025, 3.406, 5.324], [4.542, 7.228, 8.869], [2.175, 1.933, 7.374], [3.377, 2.105, 13.595], [8.899, 1.393, 10.429], [0.525, 1.836, 9.146], [2.404, 9.494, 11.774], [5.944, 7.46, 8.05], [6.15, 8.318, 6.67], [3.139, 2.937, 12.204], [7.482, 9.51, 16.267], [10.444, 8.112, 9.382], [2.694, 0.179, 9.537], [8.635, 5.38, 7.786], [1.447, 2.0, 5.917], [7.478, 9.782, 10.702], [6.132, 2.124, 10.853], [9.9, 7.159, 12.116], [10.051, 2.511, 10.223], [1.806, 3.728, 11.739], [1.71, 0.561, 5.196], [4.213, 3.121, 9.375], [9.208, 3.213, 13.114], [3.375, 7.465, 6.154], [9.518, 6.581, 5.576], [7.79, 9.59, 12.294], [7.717, 8.217, 6.251], [4.338, 5.763, 9.504], [3.365, 7.484, 7.78], [2.111, 4.739, 6.3], [1.707, 8.807, 13.094], [8.258, 4.146, 8.761], [6.875, 0.624, 7.311], [3.033, 4.495, 7.595], [9.944, 7.774, 7.864], [4.145, 8.393, 9.98], [9.293, 6.029, 13.099], [5.924, 9.937, 6.763], [8.842, 2.826, 8.01], [9.912, 9.588, 9.807], [4.935, 7.755, 5.699], [0.576, 4.932, 6.798], [10.242, 9.147, 5.67], [1.543, 8.205, 9.612], [8.556, 10.458, 9.716], [5.748, 2.648, 9.433], [5.98, 1.523, 8.303], [9.866, 7.026, 10.476], [2.714, 9.175, 10.206], [9.269, 3.954, 10.071], [8.863, 8.368, 12.488], [1.67, 0.915, 8.527], [10.326, 1.927, 6.04], [8.086, 10.448, 8.156], [2.142, 4.418, 10.276], [2.976, 8.445, 14.028], [8.674, 10.609, 16.195], [6.941, 9.125, 17.778], [1.549, 5.172, 23.576], [3.064, 8.33, 19.54], [8.554, 6.617, 22.046], [1.19, 4.468, 15.889], [4.323, 5.548, 16.438], [10.309, 7.932, 19.482], [3.832, 9.371, 16.442], [1.685, 1.603, 19.927], [6.798, 2.782, 21.57], [1.348, 5.648, 17.478], [1.543, 2.729, 23.514], [6.612, 1.38, 17.76], [3.298, 4.025, 23.152], [2.767, 4.343, 18.436], [6.799, 4.032, 23.157], [8.636, 1.516, 19.859], [5.052, 10.423, 23.573], [3.402, 2.588, 19.357], [10.296, 8.024, 21.555], [4.612, 5.508, 18.39], [10.308, 4.696, 18.279], [1.427, 9.416, 19.297], [10.492, 0.715, 19.18], [3.563, 7.476, 15.866], [6.802, 10.752, 21.76], [8.555, 10.429, 23.571], [6.842, 2.483, 19.378], [3.302, 5.496, 21.761], [8.336, 0.428, 13.002], [6.62, 7.893, 19.317], [10.299, 10.751, 21.749], [6.58, 6.322, 18.057], [3.297, 2.774, 21.565], [1.542, 6.843, 19.909], [5.052, 1.366, 22.051], [10.302, 9.278, 23.139], [1.55, 1.363, 22.038], [10.291, 2.778, 21.559], [5.205, 3.826, 19.222], [3.189, 7.077, 17.973], [1.942, 1.512, 14.119], [8.55, 2.736, 23.522], [5.052, 6.614, 22.049], [7.799, 3.714, 18.081], [3.304, 9.277, 23.143], [6.812, 8.03, 21.564], [3.306, 8.023, 21.56], [3.304, 10.748, 21.752], [5.046, 5.175, 23.581], [5.041, 1.425, 19.916], [8.47, 6.969, 19.812], [1.552, 7.981, 23.508], [4.93, 6.837, 19.95], [10.158, 4.489, 14.311], [5.02, 10.606, 17.595], [8.562, 7.986, 23.521], [6.801, 5.502, 21.767], [6.132, 10.236, 15.716], [8.55, 1.37, 22.044], [1.551, 6.609, 22.042], [8.622, 5.515, 17.69], [5.045, 2.732, 23.526], [9.477, 9.542, 18.77], [5.057, 7.982, 23.519], [8.552, 5.18, 23.578], [10.301, 5.496, 21.757], [4.816, 9.28, 19.144], [6.807, 9.279, 23.149], [10.298, 4.026, 23.148], [1.553, 10.423, 23.563], [8.759, 5.169, 15.754], [0.61, 9.715, 13.886], [10.182, 2.485, 15.253], [7.028, 2.726, 12.78], [10.317, 1.335, 13.432], [0.055, 9.075, 16.194], [3.546, 1.563, 17.61], [5.379, 4.34, 15.084], [1.204, 4.587, 12.939], [5.322, 7.443, 14.852], [4.871, 9.594, 14.115], [1.564, 7.153, 15.956], [6.392, 5.048, 13.437], [0.613, 2.549, 11.489], [8.252, 2.244, 16.433], [0.52, 1.039, 17.364], [10.181, 7.111, 17.646], [3.7, 3.119, 14.831], [1.778, 2.41, 16.126], [7.227, 6.973, 13.941]]}, "run_times": ["melt and quench of 2 cells with the learned potential PET-MAD, 64 runs (164 atoms): 2,063 to 4,478 s each on 4 vCPUs (AMD EPYC, Intel Xeon).", "r²SCAN relaxation, 128 runs (164 atoms): 134 to 1,118 s each on 16 vCPUs (AMD EPYC, Intel Xeon).", "HSE06 single point, 4 runs (164 atoms): 460 to 933 s each on 16 vCPUs (AMD EPYC, Intel Xeon)."]}